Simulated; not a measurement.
{"material": "amorphous Fe₅₄Co₃₄Ta₁₂", "nominal_atomic_percent": {"Co": 34.0, "Fe": 54.0, "Ta": 12.0}, "how_its_cells_were_made": "The learned potential PET-OMat-S 1.0 cooled 4 melts of about 100 atoms (starting temperature 1600 to 1900 K) at 15 to 140 K/ps, with its pressure corrected to DFT's, to 45% of their starting temperature, and then to 300 K in a few ps. VASP, in r²SCAN at one k-point, with collinear spin from a ferromagnetic start, then relaxed each glass's atoms and volume at 0 K. So fast a quench leaves more disorder than a real glass has, and the composition may really crystallise or unmix.", "cell": "Number 1 of 4. One cell's values scatter about the glass's.", "atoms_in_the_cell": {"Co": 34, "Fe": 54, "Ta": 12}, "structure": {"method": "A learned potential's quench, relaxed in r²SCAN by VASP.", "cubic_cell_side_angstrom": 10.724, "positions_angstrom": {"Co": [[3.85, 5.64, 5.49], [3.87, 5.81, 2.97], [3.73, 1.67, 10.53], [5.46, 10.21, 6.65], [8.17, 4.99, 4.25], [3.27, 2.08, 3.9], [4.26, 8.88, 8.68], [7.46, 8.98, 6.33], [4.82, 6.55, 9.19], [0.25, 10.65, 2.91], [1.31, 0.81, 9.95], [3.46, 3.38, 1.88], [4.09, 4.83, 7.86], [1.96, 9.29, 8.88], [4.88, 3.87, 3.85], [5.49, 0.15, 8.94], [6.94, 6.07, 8.02], [3.56, 4.17, 10.08], [0.7, 8.48, 6.9], [5.03, 9.45, 2.25], [6.54, 1.73, 7.13], [8.99, 7.74, 7.71], [6.83, 6.46, 10.67], [9.08, 1.42, 7.61], [9.09, 3.72, 2.59], [5.82, 6.17, 4.35], [7.45, 6.82, 5.78], [4.39, 10.4, 4.46], [6.1, 4.43, 9.43], [0.11, 6.78, 0.61], [0.39, 7.49, 9.19], [3.5, 1.09, 6.32], [4.65, 5.67, 0.68], [7.89, 7.12, 3.41]], "Fe": [[8.0, 4.03, 0.13], [8.43, 2.87, 5.55], [3.49, 10.04, 0.19], [7.23, 1.9, 9.51], [10.46, 3.39, 7.26], [1.57, 2.55, 5.63], [2.28, 2.72, 8.3], [8.82, 9.67, 3.97], [10.3, 1.23, 5.22], [7.37, 8.65, 1.77], [10.36, 4.27, 0.74], [8.06, 1.91, 1.11], [0.82, 2.8, 3.0], [5.21, 8.26, 0.07], [1.91, 0.42, 4.59], [6.83, 8.27, 8.95], [8.98, 10.34, 1.56], [7.69, 0.52, 5.45], [1.9, 4.64, 6.64], [3.02, 9.52, 6.55], [10.56, 5.65, 2.96], [10.28, 9.64, 8.7], [2.31, 4.39, 4.08], [10.5, 1.56, 1.14], [3.85, 3.31, 6.06], [9.08, 1.44, 3.3], [7.79, 10.35, 8.24], [3.28, 0.46, 8.51], [2.72, 7.19, 10.1], [2.16, 1.09, 1.64], [6.57, 4.94, 2.32], [10.56, 4.35, 5.0], [1.36, 7.65, 2.89], [5.51, 1.7, 4.97], [7.0, 2.77, 3.44], [5.66, 7.17, 2.27], [1.65, 2.96, 0.21], [9.59, 9.86, 6.34], [9.26, 0.47, 10.07], [8.61, 6.1, 1.41], [1.48, 6.49, 5.03], [8.79, 5.19, 6.64], [4.85, 2.57, 8.53], [0.69, 9.16, 4.7], [3.32, 7.8, 1.53], [9.82, 8.16, 2.33], [2.66, 9.81, 2.7], [10.08, 2.76, 9.58], [0.15, 6.08, 7.19], [6.85, 0.27, 2.99], [6.32, 8.84, 4.28], [7.99, 3.57, 8.14], [4.59, 1.04, 2.23], [8.86, 8.44, 10.43]], "Ta": [[1.99, 5.33, 1.39], [2.62, 7.01, 7.47], [9.78, 7.25, 5.12], [5.26, 7.49, 6.7], [6.22, 4.33, 6.18], [0.88, 0.63, 7.33], [0.76, 9.41, 0.54], [9.11, 5.72, 9.35], [3.61, 7.95, 4.33], [6.59, 10.59, 0.3], [5.62, 2.98, 0.71], [1.2, 4.94, 9.25]]}}, "density": {"method": "The volume that VASP's r²SCAN gave after the learned potential's quench.", "known_error": "Against 31 measured amorphous metals it was 3% high on average, and its root-mean-square error in a change was 9%.", "g_per_cm3": 9.68}}